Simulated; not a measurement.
{"material": "amorphous Ti₇₁Pb₂₀Nb₉ oxide", "nominal_atomic_percent": {"Nb": 3.16, "O": 64.85, "Pb": 7.03, "Ti": 24.96}, "how_its_cells_were_made": "The learned potential PET-MAD-S 1.6 cooled 6 melts of about 100 atoms (starting temperature 2900 to 3400 K) at 64 to 75 K/ps, with its pressure corrected to DFT's, to 45% of their starting temperature, and then to 300 K in a few ps. VASP, in r²SCAN+rVV10 without spin, then relaxed each glass's atoms and volume at 0 K. Springs kept the hot anions from pairing. So fast a quench leaves more disorder than a real glass has, and the composition may really crystallise or unmix.", "cell": "Number 3 of 6. One cell's values scatter about the glass's.", "atoms_in_the_cell": {"Nb": 4, "O": 65, "Pb": 7, "Ti": 24}, "structure": {"method": "A learned potential's quench, last relaxed in r²SCAN+rVV10 by our DFT code.", "cubic_cell_side_angstrom": 10.791, "positions_angstrom": {"Nb": [[10.49, 9.38, 7.03], [10.24, 1.96, 2.57], [8.45, 4.5, 7.47], [5.48, 2.47, 4.72]], "O": [[6.93, 3.5, 8.29], [3.66, 2.11, 4.03], [9.59, 6.53, 0.84], [3.26, 0.4, 6.63], [0.56, 0.27, 7.85], [3.93, 9.18, 8.01], [1.95, 2.56, 8.58], [3.5, 4.39, 7.56], [0.12, 5.98, 4.13], [9.55, 3.08, 7.69], [7.01, 2.12, 0.14], [3.04, 4.27, 10.22], [2.46, 6.43, 8.81], [5.7, 0.6, 5.3], [4.54, 8.75, 5.44], [6.55, 9.05, 6.69], [5.91, 1.51, 2.77], [8.92, 5.72, 8.75], [2.7, 4.02, 2.24], [8.04, 0.46, 9.3], [5.21, 5.49, 9.48], [6.82, 4.73, 1.26], [9.53, 8.29, 3.6], [10.14, 7.55, 6.28], [4.85, 2.36, 9.15], [0.39, 9.74, 5.36], [5.44, 4.02, 3.33], [3.12, 0.24, 9.67], [0.53, 4.6, 9.83], [8.87, 10.47, 6.69], [8.46, 2.9, 2.52], [1.93, 2.22, 0.54], [4.45, 2.65, 0.91], [6.72, 5.62, 6.79], [5.86, 0.19, 8.15], [2.77, 4.54, 4.8], [4.74, 9.0, 2.72], [1.32, 1.53, 3.0], [2.33, 7.42, 5.8], [3.6, 0.34, 1.79], [1.45, 8.81, 7.95], [2.13, 9.29, 3.41], [4.23, 8.02, 10.46], [0.06, 3.59, 1.58], [5.28, 6.51, 4.17], [7.28, 7.45, 1.95], [4.61, 5.94, 1.55], [9.54, 1.03, 0.95], [7.61, 7.48, 5.06], [2.03, 6.19, 0.68], [7.43, 2.78, 5.04], [7.35, 10.37, 2.14], [6.51, 8.68, 9.19], [9.89, 0.22, 3.44], [2.75, 6.66, 3.41], [1.01, 5.04, 6.83], [9.19, 8.74, 8.43], [5.16, 3.33, 6.24], [4.62, 6.66, 7.14], [8.15, 5.44, 3.47], [10.26, 2.87, 4.31], [8.67, 9.16, 0.25], [9.08, 5.0, 5.74], [5.75, 10.53, 0.2], [0.08, 9.01, 1.67]], "Pb": [[0.04, 6.95, 9.66], [10.55, 1.85, 9.29], [8.94, 4.17, 0.41], [7.09, 6.75, 10.2], [1.84, 2.32, 5.44], [7.83, 10.05, 4.54], [2.34, 9.26, 1.02]], "Ti": [[0.19, 9.54, 3.48], [8.04, 0.07, 0.49], [3.03, 7.55, 7.5], [1.55, 4.38, 0.67], [5.24, 4.81, 7.75], [9.16, 8.06, 1.64], [6.54, 1.86, 9.12], [3.2, 2.29, 9.96], [1.54, 5.85, 5.21], [8.65, 3.76, 4.22], [9.36, 6.74, 4.89], [2.36, 10.54, 8.07], [6.57, 5.99, 2.69], [3.56, 8.25, 3.95], [6.0, 7.23, 5.82], [1.91, 4.53, 8.36], [4.98, 9.47, 9.63], [3.79, 6.1, 10.73], [7.73, 9.79, 8.06], [5.44, 10.57, 2.02], [2.95, 1.99, 2.23], [3.74, 5.11, 3.27], [5.0, 10.28, 6.55], [6.05, 2.97, 1.58]]}}, "density": {"method": "The volume that VASP's r²SCAN+rVV10 gave after the learned potential's quench.", "known_error": "It was 4% from the measured density (root mean square) in 45 oxide glasses and dense films.", "g_per_cm3": 5.3}, "thermal_conductivity": {"method": "Calculated by the harmonic theory of Allen and Feldman, in r²SCAN+rVV10 without spin, by our plane-wave PAW DFT code. That relaxed the cell's atoms again at its volume, to 0.003 eV/Å, and found its force constants by perturbation theory, at 500 eV and Γ. They were interpolated to 4×4×4 wavevectors, with the long-ranged forces of the Born charges. A mode's diffusivity sums its couplings to the others by the heat flux, and we gave that sum's delta function a Gaussian's standard deviation of 1.1 meV, which is four spacings of the lower half of the modes. The modes have Bose–Einstein statistics, and the structure is frozen at every temperature. Anharmonicity, the long free paths of sound waves, any electrons' heat and a film's interfaces are left out.", "known_error": "It usually reads low, and it failed its check on films. For about 55 bulk oxide glasses at room temperature, it gave a median 0.8 of the measured value, and 0.65 to 1.1 for eight in ten. About a quarter of those were measured as diffusivities, which we multiplied by our own heat capacities. For 19 oxide and nitride films the median was 0.8 too, but that range was 0.5 to 1.6, and it predicted the changes between one laboratory's films no better than assuming none. In–Zn and In–Ga–Zn oxides read 0.45 to 0.75, and no oxide of Hf or Zr could be checked. Other temperatures are nearly unchecked, and the cold values can be much lower still, as Si₃N₄'s was at 100 K.", "at_300_k_w_per_m_k": 0.91, "along_x_y_and_z_at_300_k_w_per_m_k": [0.935, 0.89, 0.905], "by_temperature_w_per_m_k": {"100 K": 0.414, "150 K": 0.602, "200 K": 0.74, "250 K": 0.839, "300 K": 0.91, "400 K": 0.999, "500 K": 1.05, "600 K": 1.08}}, "dielectric_response": {"method": "Perturbation theory in r²SCAN+rVV10 by our DFT code, on a shifted 2×2×2 mesh, with the ions' part from the harmonic modes at Γ. One soft mode can dominate that part in a cell.", "known_error": "These weren't themselves checked against measurements. In 356 oxide cells both constants were a median 2% above those of a method in VASP, whose static constant erred by about 25% against measured oxides. That one was 1.6 to 1.8 times too high for five of nine films with much La or Zr, and only 0.4 to 0.6 of the four highest measured constants, those of Nb₂O₅, SrTa₂O₆, LaLuO₃ and a bismuth borate.", "electronic_dielectric_constant": 5.55, "static_dielectric_constant": 36.4, "mean_born_charges_e": {"Nb": 6.76, "O": -2.73, "Pb": 3.51, "Ti": 5.26}}, "run_times": ["r²SCAN+rVV10 relaxation, perturbation theory with a field and Allen–Feldman sums in our DFT code (100 atoms): 543 s on 16 vCPUs (AMD EPYC)."]}